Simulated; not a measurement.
{"formula": "Sc2AuGa", "space_group": "Fm-3m", "property": "orbital make-up of the electronic states", "method": {"name": "r²SCAN, with Löwdin's projections of the states", "program": "our DFT code", "known_error": "In our tests on 61 crystals, our DFT code and VASP agreed within 0.05 eV on a centre and 1 point on a share nine times in ten, but another choice of orbitals often changes a share by 10 to 60% of itself, and typically moves a centre by 0.1 eV, or by 0.3 for an early metal's d and 0.7 for a metal's p."}, "notes": ["Our DFT code projects the states on free atoms' orbitals, made orthogonal by Löwdin's method, and our own script averages over energy, so counts and shares are approximate.", "A shell's centre is the mean energy of the middle 80% of its filled states, over all its element's atoms, and its marks are the means around their 10% and 90% points. Its count includes its share of the bonds, so a formally empty shell has one too.", "Energies are from the Fermi level, and states are counted down to −12 eV, or −17 for Sc 3d, Ga 4s and Ga 4p. A shell may have gaps between its marks, so its centre is a mean and needn't be a level. Weight in a distant band can pull a mark far out, and the centre too.", "Densities of states are of both spins, and are converged to about 5%, except beside narrow peaks and in dips. Those at the Fermi level are averaged over about 0.1 eV, so beside a steep edge they take in its tail.", "The rest of the states lies in shells that aren't named, such as most elements' outer s, or in no orbital, as between the atoms. Most metals' empty p shells aren't projected on, so their neighbours' counts and shares take in part of that weight.", "The d shell of Sc is wide enough to take in part of the neighbours' states, so its weight in the filled states and at the Fermi level can be too high.", "These states are calculated without spin–orbit coupling, which would split Au 5d."], "values": {"filled_shells": {"Sc 3d": {"electrons_per_atom": 1.8, "centre_eV": -2.29, "lower_mark_eV": -5.7, "upper_mark_eV": -0.3}, "Au 5d": {"electrons_per_atom": 9.6, "centre_eV": -5.27, "lower_mark_eV": -5.6, "upper_mark_eV": -4.3}, "Ga 4s": {"electrons_per_atom": 1.3, "centre_eV": -6.57, "lower_mark_eV": -8.1, "upper_mark_eV": -3.3}, "Ga 4p": {"electrons_per_atom": 2.8, "centre_eV": -2.39, "lower_mark_eV": -5.6, "upper_mark_eV": -0.6}}, "states_at_the_fermi_level_per_eV_per_atom": 0.48, "mean_states_per_eV_per_atom_in_ranges_from_the_fermi_level": {"−1.5 to 0 eV": 0.52, "−0.3 to 0 eV": 0.47, "0 to 0.3 eV": 0.89, "0 to 1.5 eV": 1.04}, "shares_at_the_fermi_level_percent": {"Sc 3d": 71, "Ga 4p": 10, "Au 5d": 6, "Ga 4s": 1, "the rest": 11}, "states_at_the_fermi_level_per_eV_per_atom_of_its_element": {"Sc 3d": 0.69, "Au 5d": 0.12, "Ga 4s": 0.023, "Ga 4p": 0.2}}, "structure": {"cell": {"a": 6.752}, "sites": [["Sc", "8c", 0.25, 0.25, 0.25], ["Au", "4a", 0, 0, 0], ["Ga", "4b", 0.5, 0.5, 0.5]], "relaxed_in": "r²SCAN", "starting_structure": "a calculated one from the Alexandria database"}, "ground_state": {"method": "r²SCAN", "program": "our DFT code", "energy_above_hull_meV_per_atom": 26, "magnetic_order": "none"}, "notes_on_the_results": {"notes": ["Within 1.5 eV of the Fermi level the density of states, per eV and atom and averaged over about 0.1 eV, is highest (1.63) at the upper end of that range. Within 1.5 eV of the Fermi level it is lowest (0.40) at +0.55 eV."]}, "run_times": {"this_property": ["Our DFT code, r²SCAN single point with density of states (4 atoms, 9×9×9 k-mesh, 17×17×17 k-mesh for the density of states): 17 s on 4 vCPUs (Intel Xeon)."]}}